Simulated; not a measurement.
{"subject": "A step of wet etching: the Si–Ge bond of SiH₂(GeH₃)–GeH₃, attacked in water by water, with 2 further water molecules", "context": "The cluster is a free molecule that stands for one site of SiGe, with no lattice to hold it. The etchant is met in rinses and every aqueous bath. Clusters and etchants are crossed systematically, so this needn't be a workable etch, and one step's rate isn't a film's etch rate.", "cluster_smiles": "[GeH3][SiH2:1][GeH3:2]", "etchant_smiles": "[OH2:3]", "numbered_atoms": "1 is the centre, 2 leaves it, and 3 or an atom like it attacks. Protons on N, O, S and halogens are free to move, so the names are of the starting forms.", "total_charge": 0, "method": {"search": "A learned potential (OrbMol-v2), with a correction for the solvent that we fitted to DFT, searched at random for the complexes, intermediates and saddles, with protons passing directly or by way of the other molecules. It kept only paths on which the named etchant breaks the named bond, though a water may bind the centre too, and which leave the cluster's other bonds whole. So an attack by another of the molecules, on another bond or on a capping group may be faster. Most of that search ran on a quicker network that we taught to copy the potential, which then refined the lowest. All structures are closed shells, so no path by way of radicals, or of the solid's own electrons and holes, was searched.", "structures_and_vibrations": "B3LYP-D4 in PySCF, in a C-PCM continuum of water with SMD's radii (but at least 2 Å for metals), then converged the lowest candidates, followed each saddle downhill to both its ends by relaxations in short steps, and gave the vibrations, by differences of its forces. Its basis is def2-SVP on H to F, and def2-TZVP on heavier atoms without the main groups' f functions, with diffuse functions on N, chalcogens and halogens. Every structure, vibration and energy here is from DFT or beyond. ", "energies": "Final energies are single points by PySCF, in the def2-TZVPD basis with density fitting, in SMD's continuum of water at 25 °C, with SMD18's radii for Br and I and at least 2 Å for each metal. Elements past Kr have def2's scalar-relativistic core potentials, and there is no other relativity, no spin–orbit coupling and no counterpoise correction. The second continuum is C-PCM, with 1.2 times the van der Waals radii (1.32 Å for H, and at least 2.4 Å for metals) and no surface tensions. The values in a vacuum are on the same structures. There most ions with two or more negative charges don't bind their last electrons, which only the basis holds in. CCSD(T) is a composite estimate of its basis limit in a vacuum, with ωB97M-V's solvation energy added: Hartree–Fock in quadruple zeta, MP2's correlation extrapolated from triple and quadruple zeta (both by PySCF), and Psi4's DLPNO-CCSD(T) less its local MP2 in triple zeta, with its normal cut-offs, but for a tight one on pairs and looser ones on triples. The bases are jun-cc-pV(n+d)Z for H, B to F and Al to Cl, cc-pwCVnZ for the d block, and aug-cc-pwCVnZ less its highest diffuse shell for the heavier p block, with core potentials from Cu on. The d block's outer cores and the heavier p block's d shells are correlated, and other cores are frozen. On 14 small reactions of ours, the local approximation was 0.014 eV (0.6% of their mean size) from canonical CCSD(T) on average, and at most 0.04 eV (3%), and bound every complex a little too weakly.", "charges_and_bond_orders": "Charges, Wiberg's bond orders (both in intrinsic atomic orbitals) and frontier levels are ωB97M-V's in SMD. Atoms are numbered by their lines in that point's own structure, and angles are in degrees.", "free_energies": "A free energy adds to each method's energy the zero-point and thermal terms of a rigid rotor and harmonic oscillator, with Grimme's free-rotor entropy for soft modes, at 1 mol/L. Each state is the lowest arrangement that was found for it, with no symmetry number or entropy of conformers, so values are for one bond. Changes of conformer and of hydrogen bonds, the moves of protons away from an intermediate's centre or within the reactants' and products' complexes, and a metal's uptake of water are all taken to be fast.", "barriers_and_rates": "The barrier is the largest rise in free energy along the path, from the separate reactants, their complex, or any intermediate that is reached before that rise's top. B3LYP-D4, with estimated thermal terms, judges which minima off the path are so reached. But where such a minimum seemed deep enough to raise the barrier, and its way in lay within about 30 kJ/mol of that top, ωB97M-V at 25 °C settles it for all methods. Every method's barrier is along the path that is lowest by ωB97M-V, which needn't be its own lowest. Rates are Eyring's, with no tunnelling or recrossing. The continuum is that of pure water at 25 °C at every temperature, which is a rough stand-in for a hot or concentrated bath, and its own entropy is counted in the energy. Bringing molecules together costs a gas's entropy here, so a barrier from the separate reactants probably grows too fast with temperature, by roughly 15 kJ/mol in 100 K, and these rates give no reliable activation energy."}, "known_errors": "These calculations missed their check against measurements, in every method. On 31 measured rates of molecules in water, ωB97M-V's barriers are 13 kJ/mol (17%) off on average, which is over a hundredfold in rate. It orders 49 of 53 clearly different pairs of molecules' rates rightly, but its differences are about as far off as the measured ones are large. Against 19 etch rates of Si, Ge and their compounds, each taken as one site's barrier, it's 27 kJ/mol (30%) off, and orders only 16 of 21 clear pairs rightly, so it doesn't predict selectivities. Its 22 activation energies are 30 kJ/mol (51%) too low on average. No molecule tested an oxidation, fluoride's attack on Si, or any bond of Si or Ge but Si–O, and nothing tested HfO₂, ZrO₂, a low-k film or any III–V compound but AlN. For bonds of Ge, ωB97M-V rightly makes SiGe slower than Si in TMAH, but with a barrier 40 kJ/mol (46%) too high. That of Ge in H₂O₂ is 57 (83%) too high, which wrongly makes it slower than Si there, though it really etches far faster. In our own tests, three new searches in place of the one, with an earlier and less thorough way of following them up, moved 102 barriers by 4 kJ/mol (6%) on average, 13 of them by over 10, and by at most 26. Converging and vibrating the structures again in a triple-zeta basis on every atom moved 21 smaller cases' barriers by 1.2 kJ/mol (1.4%) on average, and by at most 4. The forces leave out the grid's response. Adding it, on a finer grid, moved 34 structures' free energies by 0.3 kJ/mol on average (0.4% of a typical barrier), and by at most 3.", "separate_reactants": {"about": "The zero of every level is the cluster alone at 1 mol/L, and the etchant together with its waters at 18.4 mol/L, which is pure water's 55.3 shared among such clusters, each in the continuum.", "cluster": {"centre": "Si2", "centre's_charge": 0.28, "centre's_neighbours": [{"atoms": "Si2–Ge3", "group": "GeH₃, which leaves", "length_ang": 2.39, "bond_order": 1.0, "charge": 0.23}, {"atoms": "Si2–Ge1", "group": "GeH₃", "length_ang": 2.391, "bond_order": 1.0, "charge": 0.23, "angle_from_the_leaving_atom": 111}, {"atoms": "Si2–H7", "group": "H", "length_ang": 1.488, "bond_order": 0.96, "charge": -0.12, "angle_from_the_leaving_atom": 110}, {"atoms": "Si2–H8", "group": "H", "length_ang": 1.488, "bond_order": 0.96, "charge": -0.12, "angle_from_the_leaving_atom": 109}], "highest_filled_eV": -9.557, "lowest_empty_eV": 1.316}, "etchant_with_its_waters": {"molecules": "3 H₂O", "highest_filled_eV": -11.383}}, "mechanism": "direct: no adduct of the new group was found to lie on the path", "lowest_path_found": [{"point": "the reactants' complex", "molecules": "Ge₂SiH₈ + 3 H₂O", "free_energy_at_25_C_kJ_per_mol": {"ωB97M-V": 19.4, "PBE0-D3(BJ)": 16.1, "r²SCAN-D4": 19.4, "LC-ωPBE-D3(BJ)": 18.8, "ωB97M-V in C-PCM": 33.8}, "energy_without_thermal_terms_by_ωB97M-V_kJ_per_mol": -21.0, "centre": "Si2", "centre's_charge": 0.28, "centre's_neighbours": [{"atoms": "Si2–Ge3", "group": "GeH₃, which leaves", "length_ang": 2.39, "bond_order": 1.0, "charge": 0.24}, {"atoms": "Si2–Ge1", "group": "GeH₃", "length_ang": 2.39, "bond_order": 1.0, "charge": 0.24, "angle_from_the_leaving_atom": 112}, {"atoms": "Si2–H10", "group": "H", "length_ang": 1.486, "bond_order": 0.96, "charge": -0.12, "angle_from_the_leaving_atom": 110}, {"atoms": "Si2–H11", "group": "H", "length_ang": 1.489, "bond_order": 0.96, "charge": -0.11, "angle_from_the_leaving_atom": 109}], "imaginary_modes_counted_as_real_per_cm": ["60i", "25i", "8i"]}, {"point": "held point 1", "what": "No lower saddle was found for this part, in which Si2–O6 forms, Si2–Ge3 breaks and H17 moves from O6 to O5. In its place this is the structure relaxed with Si2–Ge3 held apart, from which DFT falls to the bonded side when it's let go.", "force_left_on_that_bond_eV_per_ang": 0.13, "free_energy_at_25_C_kJ_per_mol": {"ωB97M-V": 126.7, "PBE0-D3(BJ)": 132.9, "r²SCAN-D4": 125.9, "LC-ωPBE-D3(BJ)": 147.0, "ωB97M-V in C-PCM": 146.1}, "energy_without_thermal_terms_by_ωB97M-V_kJ_per_mol": 84.1, "centre": "Si2", "centre's_charge": 0.85, "centre's_neighbours": [{"atoms": "Si2–Ge3", "group": "GeH₃, which leaves", "length_ang": 3.906, "bond_order": 0.08, "charge": -0.44}, {"atoms": "Si2–Ge1", "group": "GeH₃", "length_ang": 2.388, "bond_order": 0.98, "charge": 0.2, "angle_from_the_leaving_atom": 71}, {"atoms": "Si2–O6", "group": "OH", "length_ang": 1.705, "bond_order": 0.66, "charge": -0.84, "hydrogen_bonds_accepted": 1, "angle_from_the_leaving_atom": 175}, {"atoms": "Si2–H10", "group": "H", "length_ang": 1.481, "bond_order": 0.92, "charge": -0.16, "angle_from_the_leaving_atom": 74}, {"atoms": "Si2–H11", "group": "H", "length_ang": 1.481, "bond_order": 0.93, "charge": -0.15, "angle_from_the_leaving_atom": 76}]}, {"point": "intermediate 1", "what": "an intermediate with the bond broken and a new group on the centre", "molecules": "GeSiH₆O + GeH₃⁻ + H₃O⁺ + H₂O", "free_energy_at_25_C_kJ_per_mol": {"ωB97M-V": 108.4, "PBE0-D3(BJ)": 105.8, "r²SCAN-D4": 96.9, "LC-ωPBE-D3(BJ)": 125.6, "ωB97M-V in C-PCM": 115.7}, "energy_without_thermal_terms_by_ωB97M-V_kJ_per_mol": 66.4, "centre": "Si2", "centre's_charge": 0.87, "centre's_neighbours": [{"atoms": "Si2–Ge3", "group": "GeH₃, which leaves", "length_ang": 4.145, "bond_order": 0, "charge": -0.34}, {"atoms": "Si2–Ge1", "group": "GeH₃", "length_ang": 2.391, "bond_order": 0.96, "charge": 0.18, "angle_from_the_leaving_atom": 78}, {"atoms": "Si2–O5", "group": "OH", "length_ang": 1.682, "bond_order": 0.71, "charge": -0.86, "hydrogen_bonds_accepted": 1, "angle_from_the_leaving_atom": 47}, {"atoms": "Si2–H10", "group": "H", "length_ang": 1.482, "bond_order": 0.94, "charge": -0.14, "angle_from_the_leaving_atom": 151}, {"atoms": "Si2–H11", "group": "H", "length_ang": 1.485, "bond_order": 0.92, "charge": -0.16, "angle_from_the_leaving_atom": 91}], "imaginary_modes_counted_as_real_per_cm": ["3i"]}, {"point": "saddle 1", "what": "Between the two ends of its descents, H17 moves from O6 to O5 and H18 moves from O5 to Ge3.", "unstable_mode_per_cm": "849i", "that_mode_mostly_changes": ["O5–H17", "O6–H17", "Ge3–H18", "O5–H18"], "free_energy_at_25_C_kJ_per_mol": {"ωB97M-V": 104.0, "PBE0-D3(BJ)": 97.7, "r²SCAN-D4": 86.0, "LC-ωPBE-D3(BJ)": 115.9, "ωB97M-V in C-PCM": 104.7}, "energy_without_thermal_terms_by_ωB97M-V_kJ_per_mol": 75.7, "note": "By ωB97M-V, with the thermal terms, it lies under a neighbouring minimum, and so is no barrier from that side.", "centre": "Si2", "centre's_charge": 0.88, "centre's_neighbours": [{"atoms": "Si2–Ge3", "group": "GeH₃, which leaves", "length_ang": 4.254, "bond_order": 0, "charge": -0.22}, {"atoms": "Si2–Ge1", "group": "GeH₃", "length_ang": 2.39, "bond_order": 0.98, "charge": 0.2, "angle_from_the_leaving_atom": 71}, {"atoms": "Si2–O5", "group": "OH", "length_ang": 1.677, "bond_order": 0.71, "charge": -0.83, "hydrogen_bonds_accepted": 1, "angle_from_the_leaving_atom": 38}, {"atoms": "Si2–H10", "group": "H", "length_ang": 1.485, "bond_order": 0.92, "charge": -0.16, "angle_from_the_leaving_atom": 127}, {"atoms": "Si2–H11", "group": "H", "length_ang": 1.485, "bond_order": 0.91, "charge": -0.17, "angle_from_the_leaving_atom": 121}], "other_changing_bonds": [{"atoms": "Ge3–H18", "length_ang": 1.979, "bond_order": 0.39}, {"atoms": "O5–H17", "length_ang": 1.217, "bond_order": 0.4}, {"atoms": "O5–H18", "length_ang": 1.123, "bond_order": 0.51}, {"atoms": "O6–H17", "length_ang": 1.193, "bond_order": 0.43}]}, {"point": "the products' complex", "molecules": "GeSiH₆O + GeH₄ + 2 H₂O", "free_energy_at_25_C_kJ_per_mol": {"ωB97M-V": -31.6, "PBE0-D3(BJ)": -17.5, "r²SCAN-D4": -27.8, "LC-ωPBE-D3(BJ)": -24.9, "ωB97M-V in C-PCM": -29.7}, "energy_without_thermal_terms_by_ωB97M-V_kJ_per_mol": -68.3, "centre": "Si2", "centre's_charge": 0.9, "centre's_neighbours": [{"atoms": "Si2–Ge3", "group": "GeH₄, which leaves", "length_ang": 4.23, "bond_order": 0, "charge": 0.39}, {"atoms": "Si2–Ge1", "group": "GeH₃", "length_ang": 2.395, "bond_order": 0.95, "charge": 0.16}, {"atoms": "Si2–O6", "group": "OH", "length_ang": 1.652, "bond_order": 0.78, "charge": -0.93, "hydrogen_bonds_accepted": 0}, {"atoms": "Si2–H10", "group": "H", "length_ang": 1.491, "bond_order": 0.9, "charge": -0.18}, {"atoms": "Si2–H11", "group": "H", "length_ang": 1.484, "bond_order": 0.92, "charge": -0.16}], "imaginary_modes_counted_as_real_per_cm": ["62i"]}], "barrier": {"at_25_C_kJ_per_mol": {"ωB97M-V": 126.7, "PBE0-D3(BJ)": 132.9, "r²SCAN-D4": 125.9, "LC-ωPBE-D3(BJ)": 147.0, "ωB97M-V in C-PCM": 146.1}, "range_over_the_methods_kJ_per_mol": 21.1, "that_range_as_percent_of_ωB97M-V's_barrier": 17, "by_ωB97M-V_it_runs": "from the separate reactants to held point 1", "its_parts_by_ωB97M-V_kJ_per_mol": {"energy_in_a_vacuum": 249.7, "the_continuum": -165.6, "zero_point_energy": 1.7, "thermal_enthalpy": -1.7, "minus_T_times_entropy": 42.6}, "the_same_rise_by_the_structures'_B3LYP-D4_kJ_per_mol": 137.3}, "rates": [{"celsius": 25, "barrier_by_ωB97M-V_kJ_per_mol": 126.7, "log10_of_the_rate_per_second_in_pure_water": {"ωB97M-V": -9.4, "PBE0-D3(BJ)": -10.5, "r²SCAN-D4": -9.3, "LC-ωPBE-D3(BJ)": -13.0, "ωB97M-V in C-PCM": -12.8}}, {"celsius": 80, "barrier_by_ωB97M-V_kJ_per_mol": 135.0, "log10_of_the_rate_per_second_in_pure_water": {"ωB97M-V": -7.1, "PBE0-D3(BJ)": -8.0, "r²SCAN-D4": -7.0, "LC-ωPBE-D3(BJ)": -10.1, "ωB97M-V in C-PCM": -10.0}}, {"celsius": 160, "barrier_by_ωB97M-V_kJ_per_mol": 147.4, "log10_of_the_rate_per_second_in_pure_water": {"ωB97M-V": -4.8, "PBE0-D3(BJ)": -5.6, "r²SCAN-D4": -4.7, "LC-ωPBE-D3(BJ)": -7.3, "ωB97M-V in C-PCM": -7.2}}], "net_reaction": {"about": "That bond's reaction with the neutral reagent, between separate molecules in the continuum with no explicit water, each at 1 mol/L but for water, which is pure. Against eight measured equilibria, ωB97M-V's net reactions are 28 kJ/mol (109%) too favourable for the four in which HF replaces a borate's OH, and 6 (47%) off on average for the rest.", "smiles": "O + [GeH3][SiH2][GeH3] >> O[SiH2][GeH3] + [GeH4]", "free_energy_at_25_C_kJ_per_mol": {"ωB97M-V": -59.7, "PBE0-D3(BJ)": -43.1, "r²SCAN-D4": -55.2, "LC-ωPBE-D3(BJ)": -50.8, "CCSD(T)": -54.7, "ωB97M-V in C-PCM": -63.8}, "energy_without_thermal_terms_by_ωB97M-V_kJ_per_mol": -42.2}, "other_saddles_or_held_points": {"about": "These are the structures' own B3LYP-D4 energies, with no thermal terms, above the reactants' complex. None is on the paths above.", "list": [{"between": ["the products' complex", "an intermediate with the bond broken and a new group on the centre"], "is_a_saddle": true, "energy_kJ_per_mol": 119.4, "changing_bonds_ang": ["Si–O 1.80", "Ge–H 2.60", "O–H 1.21", "O–H 1.63", "O–H 1.21"]}, {"between": ["the reactants' complex", "the products' complex"], "is_a_saddle": true, "energy_kJ_per_mol": 122.3, "changing_bonds_ang": ["Si–Ge 3.16", "Ge–H 2.95", "O–H 1.51", "O–H 1.04"]}, {"between": ["the reactants' complex", "an intermediate with the bond broken and a new group on the centre"], "is_a_saddle": false, "energy_kJ_per_mol": 123.0, "changing_bonds_ang": ["Si–Ge 4.30"]}]}, "starts_in_the_search": 8451, "doubts": ["Some of these results are doubtful; see the notes after them."], "series": ["Si–GeH₃, with H or GeH₃ on the centre, in which what changes is the number of GeH₃ groups on the centre", "Si(GeH₃)–GeH₃, with H or OH on the centre, in which what changes is the number of OH groups on the centre", "Si(GeH₃)–GeH₃, with H or F on the centre, in which what changes is the number of F groups on the centre", "MH₂ with two M′H₃ groups, one of which leaves, in which what changes is the elements M and M′", "SiH₂(GeH₃)–GeH₃ with each etchant"], "structures_ang": {"the separate cluster": ["Ge -1.961 -0.333 0.190", "Si 0.163 0.576 0.803", "Ge 1.845 -0.081 -0.761", "H -2.370 0.162 -1.212", "H -1.897 -1.874 0.157", "H -3.062 0.081 1.189", "H 0.534 0.108 2.167", "H 0.075 2.062 0.844", "H 1.973 -1.617 -0.805", "H 3.225 0.506 -0.394", "H 1.476 0.410 -2.177"], "the reactants' complex": ["Ge 1.546 1.463 0.073", "Si 1.179 -0.711 0.997", "Ge 1.659 -2.435 -0.587", "O -2.090 2.691 1.325", "O -1.481 -0.235 -1.895", "O -2.839 0.159 0.478", "H 3.040 1.653 -0.260", "H 1.131 2.570 1.067", "H 0.743 1.671 -1.228", "H -0.224 -0.840 1.472", "H 2.073 -0.879 2.176", "H 1.558 -3.832 0.063", "H 3.084 -2.268 -1.152", "H 0.672 -2.394 -1.773", "H -2.327 1.782 1.023", "H -1.121 2.716 1.289", "H -0.976 -1.064 -1.903", "H -0.800 0.456 -1.925", "H -2.346 -0.026 -0.358", "H -2.480 -0.475 1.118"], "held point 1": ["Ge 1.142 -0.361 0.668", "Si -0.746 1.099 0.595", "Ge 2.395 3.048 -0.665", "O -0.981 -2.603 -1.634", "O -2.227 -2.331 0.535", "O -2.037 0.127 1.141", "H 2.343 0.272 1.391", "H 1.572 -0.764 -0.757", "H 0.753 -1.654 1.423", "H -1.086 1.568 -0.768", "H -0.649 2.255 1.517", "H 3.405 2.130 -1.512", "H 2.825 4.403 -1.420", "H 3.438 3.261 0.537", "H -1.783 -2.864 1.220", "H -0.121 -2.150 -1.615", "H -2.168 -1.337 0.817", "H -1.469 -2.192 -2.367", "H -2.911 0.538 1.255", "H -1.694 -2.445 -0.363"], "intermediate 1": ["Ge -1.001 2.040 -1.204", "Si 1.326 1.506 -1.344", "Ge 0.368 0.159 2.457", "O -1.567 -1.992 0.175", "O 1.651 0.075 -0.523", "O 0.511 -2.078 -1.222", "H -1.405 2.411 0.236", "H -1.847 0.828 -1.645", "H -1.346 3.231 -2.125", "H 1.732 1.254 -2.747", "H 2.162 2.597 -0.782", "H 0.802 -0.575 3.804", "H -0.189 1.476 3.161", "H -1.074 -0.554 2.387", "H -1.368 -1.464 0.981", "H -1.860 -2.859 0.501", "H 1.372 0.097 0.464", "H 1.033 -1.216 -0.968", "H 1.060 -2.846 -0.980", "H -0.361 -2.091 -0.626"], "saddle 1": ["Ge 0.429 -3.216 -0.833", "Si 1.024 -1.114 -1.804", "Ge -1.050 -0.381 1.837", "O -0.557 3.268 1.246", "O 0.395 0.121 -0.861", "O 0.505 2.521 -1.021", "H 0.966 -4.350 -1.733", "H -1.101 -3.367 -0.725", "H 1.042 -3.381 0.570", "H 0.472 -0.987 -3.177", "H 2.500 -0.961 -1.882", "H -0.354 -1.129 3.044", "H -2.475 -1.059 1.938", "H -1.411 0.962 2.617", "H -0.829 2.452 1.713", "H 0.074 3.699 1.845", "H 0.461 1.329 -0.992", "H -0.129 -0.106 0.107", "H -0.065 2.846 -1.738", "H 0.101 2.852 -0.151"], "the products' complex": ["Ge 0.846 -0.396 -2.020", "Si 0.372 -2.163 -0.475", "Ge -2.815 0.438 0.508", "O 1.231 2.511 0.447", "O 1.536 0.328 2.095", "O 0.045 -1.629 1.054", "H 2.136 0.360 -1.632", "H 1.064 -0.980 -3.435", "H -0.294 0.638 -2.105", "H 1.535 -3.097 -0.477", "H -0.820 -2.926 -0.920", "H -4.076 1.282 0.243", "H -2.948 -0.261 1.872", "H -2.663 -0.613 -0.603", "H 1.596 2.263 -0.419", "H 0.275 2.574 0.292", "H 2.479 0.105 2.110", "H 1.466 1.120 1.506", "H -1.584 1.359 0.518", "H 0.618 -0.910 1.441"]}, "notes_on_the_results": {"doubts": ["The highest point of the climb is held point 1, and no saddle, so the barrier is only a rough one."]}, "run_times": ["search by a learned potential (OrbMol-v2) plus a model of solvation, 3 runs (9 to 20 atoms): 15 to 827 s each on 16 vCPUs (AMD EPYC, Intel Xeon).", "convergence of saddles, with the descents to their ends, by B3LYP-D4 in C-PCM water, in PySCF, 6 runs (20 atoms): 329 to 665 s each on 8 vCPUs (AMD EPYC, Intel Xeon).", "relaxation of the lowest candidates by B3LYP-D4 in C-PCM water, in PySCF, 3 runs (20 atoms): 290 to 415 s each on 8 vCPUs (AMD EPYC).", "vibrations by B3LYP-D4 in C-PCM water, in PySCF, 5 runs (20 atoms): 355 to 458 s each on 16 vCPUs (AMD EPYC, Intel Xeon).", "def2-TZVPD single points in PySCF, in four functionals in SMD water, and in ωB97M-V also in C-PCM and a vacuum, 13 runs (3 to 20 atoms): 18 to 550 s each on 4 vCPUs (AMD EPYC, Intel Xeon).", "relaxation of the lowest candidates by B3LYP-D4 in C-PCM water, in PySCF, 5 runs (3 to 11 atoms): 17 to 83 s each on 4 vCPUs (AMD EPYC).", "vibrations by B3LYP-D4 in C-PCM water, in PySCF, 5 runs (3 to 11 atoms): 7 to 201 s each on 4 vCPUs (AMD EPYC, Intel Xeon).", "search by a learned potential (OrbMol-v2) plus a model of solvation, 3 runs (3 to 9 atoms): 10 to 30 s each on 4 vCPUs (AMD EPYC)."]}